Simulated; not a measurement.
{"formula": "C12H36Br2P4Tc", "space_group": "I-42m", "property": "orbital make-up of the electronic states", "method": {"name": "r²SCAN+rVV10, with Löwdin's projections of the states", "program": "our DFT code", "known_error": "In our tests on 61 crystals, our DFT code and VASP agreed within 0.05 eV on a centre and 1 point on a share nine times in ten, but another choice of orbitals often changes a share by 10 to 60% of itself, and typically moves a centre by 0.1 eV, or by 0.3 for an early metal's d and 0.7 for a metal's p."}, "notes": ["Our DFT code projects the states on free atoms' orbitals, made orthogonal by Löwdin's method, and our own script averages over energy, so counts and shares are approximate.", "A shell's centre is the mean energy of the middle 80% of its filled states, over all its element's atoms, and its marks are the means around their 10% and 90% points. Its count includes its share of the bonds, so a formally empty shell has one too.", "Energies are from the valence-band top, and states are counted down to −12 eV, or −17 for C 2p, P 3p and Br 4p. A shell may have gaps between its marks, so its centre is a mean and needn't be a level. Weight in a distant band can pull a mark far out, and the centre too.", "The shares of the highest filled and the lowest empty state are means over any states that are degenerate with them. Those within 0.3 eV can differ, since a flatter band nearby can outweigh that state.", "The rest of the states lies in shells that aren't named, such as most elements' outer s, or in no orbital, as between the atoms. Most metals' empty p shells aren't projected on, so their neighbours' counts and shares take in part of that weight.", "These states are calculated without spin–orbit coupling, which would split Br 4p.", "The remaining notes are on the crystal's structure and ground state.", "Without a U, the gap in r²SCAN+rVV10 of a compound with moments on an open d shell can be several times too narrow.", "r²SCAN+rVV10 can choose the wrong magnetic order, or give one to a crystal that really has none."], "caution": "The crystal's structure or ground state is in some doubt; see the notes after the results.", "structure": {"cell": {"a": 9.357, "c": 11.961}, "sites": [["Tc", "2a", 0, 0, 0], ["C", "8i", 0.2338, 0.2338, 0.4138], ["C", "16j", 0.1262, 0.3347, 0.1164], ["P", "8i", 0.1795, 0.1795, 0.0326], ["H", "8i", 0.1549, 0.1549, 0.441], ["H", "16j", 0.05, 0.4007, 0.0714], ["H", "16j", 0.0754, 0.2966, 0.1928], ["H", "16j", 0.1008, 0.2803, 0.6377], ["H", "16j", 0.1859, 0.3187, 0.8621], ["Br", "4e", 0, 0, 0.2187]], "relaxed_in": "r²SCAN+rVV10", "starting_structure": "a calculated one from the Materials Project"}, "values": {"filled_shells": {"Tc 4d": {"electrons_per_atom": 6.2, "centre_eV": -1.96, "lower_mark_eV": -4.5, "upper_mark_eV": -0.2}, "C 2p": {"electrons_per_atom": 3.6, "centre_eV": null, "lower_mark_eV": null, "upper_mark_eV": -4.4}, "P 3p": {"electrons_per_atom": 2.9, "centre_eV": null, "lower_mark_eV": null, "upper_mark_eV": -2.5}, "H 1s": {"electrons_per_atom": 0.6, "centre_eV": -6.57, "lower_mark_eV": -8.6, "upper_mark_eV": -4.6}, "Br 4p": {"electrons_per_atom": 5.5, "centre_eV": -2.97, "lower_mark_eV": -4.3, "upper_mark_eV": -1.8}}, "shares_within_0.3_eV_of_the_valence_band_top_percent": {"Tc 4d": 71, "Br 4p": 16, "C 2p": 5, "P 3p": 3, "H 1s": 1, "the rest": 4}, "shares_within_0.3_eV_of_the_conduction_band_bottom_percent": {"Tc 4d": 72, "Br 4p": 10, "P 3p": 6, "C 2p": 5, "H 1s": 2, "the rest": 7}, "shares_of_the_highest_filled_state_percent": {"Tc 4d": 72, "Br 4p": 17, "C 2p": 5, "P 3p": 2, "H 1s": 1, "the rest": 4}, "shares_of_the_lowest_empty_state_percent": {"Tc 4d": 69, "Br 4p": 9, "P 3p": 7, "C 2p": 5, "H 1s": 2, "the rest": 8}, "other_spins_edge_below_the_valence_band_top_eV": 0.28, "other_spins_edge_above_the_conduction_band_bottom_eV": 1.27, "top_and_bottom_have_opposite_spins": false}, "ground_state": {"method": "r²SCAN+rVV10", "program": "our DFT code", "energy_above_hull_meV_per_atom": 39, "magnetic_order": "ferromagnetic", "kind_of_order_is_decided_in_this_method": false}, "notes_on_the_results": {"notes": ["Part of C 2p lies far down, among the s bands, which pull its lower mark down to −8.8 eV, and can pull its centre too, which comes out at −6.39 eV, so neither is given as a value.", "Part of P 3p lies far down, among the s bands, which pull its lower mark down to −13.0 eV, and can pull its centre too, which comes out at −5.67 eV, so neither is given as a value.", "The remaining notes are on the crystal's structure and ground state.", "The magnetic order is undecided, since the lowest states are too close to rank with confidence.", "A distortion to a lower symmetry strains the crystal by up to 1.2% and shifts atoms by up to 0.09 Å, which is averaged out in the structure that is given."]}, "run_times": {"this_property": ["Our DFT code, r²SCAN+rVV10 single point with density of states (110 atoms, 48 k-points, 245-point k-mesh for the density of states, spin-polarised): 19 min on 16 vCPUs (Intel Xeon)."]}}